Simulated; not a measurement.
{"formula": "TeO2", "space_group": "C2/c", "property": "relaxed structure and formation energy", "method": {"name": "r²SCAN+rVV10", "program": "our DFT code", "known_error": "On crystals of molecules or chains in our tests, it missed measured formation enthalpies by 0.07 eV per atom and volumes by 3% on average. Its competing phases and elements may have used one too. Put on one zero, their energies agreed within 0.13 meV per atom in nine of ten, but about one magnetic run in fifty ended in another state."}, "notes": ["The values with spin–orbit coupling rest on a further run, with no atom moved. All the others leave it out. In our tests on six compounds, our DFT code and VASP differed by 0.01 eV per atom on average in the coupling's effect on the formation energy.", "The hull is built from a list of measured and predicted phases of these elements, in the same method. Most of those were relaxed by a learned potential and then loosely by DFT, which in a few left the potential's cell as it was.", "The formation energy is relative to trigonal Te and O₂ molecules.", "The gap in r²SCAN+rVV10 is typically 20 to 30% too narrow, by our tests."], "values": {"formation_energy_eV_per_atom": -1.11, "energy_above_hull_meV_per_atom": 11, "cohesive_energy_eV_per_atom": 3.84, "band_gap_eV": 3.02, "gap_is_direct": false, "least_direct_gap_eV": 3.98, "density_g_per_cm3": 5.77, "volume_Å3_per_atom": 15.32, "magnetic_order": "none", "formation_energy_with_spin_orbit_eV_per_atom": -1.091, "band_gap_with_spin_orbit_eV": 2.97, "least_direct_gap_with_spin_orbit_eV": 3.94, "dimensions_of_bonding": 1, "is_polar": false, "nearest_neighbours_Å": {"Te–O": 1.92}, "neighbours": {"Te": "4 O (2 at 1.92 and 2 at 2.09 Å)", "O": "2 Te at 1.92 and 2.09 Å (104° apart)"}, "lowest_mixture_of_other_formulas": [{"formula": "Te4O9", "space_group": "R-3", "share_of_atoms": 0.963, "formation_energy_eV_per_atom": -1.097, "structure_is_from": "the Materials Project"}, {"formula": "Te", "share_of_atoms": 0.037}], "energy_above_that_mixture_meV_per_atom": -54}, "measured": ["Measured on TeO2 (P43212): band gap 3.69 eV (powder, 295 K, diffuse reflectance).", "Measured on TeO2 (P41212): cohesive energy 241.8 kcal/mol, or 3.495 eV per atom.", "Measured on TeO2 (P41212): cohesive energy 3.57 eV per atom (heats of formation).", "Measured on TeO2 (paratellurite, P41212): density 6 g/cm³ (293 K).", "Measured on TeO2 (paratellurite, P43212): density 6.018 g/cm³ (X-ray).", "Measured on TeO2 (tetragonal 422, P41212): density 5990 kg/m³.", "Measured on TeO2 (P41212): formation enthalpy -1.123 eV/atom (298 K).", "Measured on TeO2 (P41212): formation enthalpy -77.3 kcal/mol (298 K).", "Measured on TeO2 (P41212): formation enthalpy -1.115 eV per atom.", "Measured on TeO2 (α, P41212): optical gap 3.75 eV.", "Measured on TeO2 (P41212): optical gap 3.5 eV.", "Measured on TeO2 (alpha-TeO2 (paratellurite), P41212): smallest direct gap 3.79 eV (powder, diffuse reflectance spectroscopy).", "Measured on TeO2 (P41212): volume 14.70 Å³/atom (diffraction)."], "structure": {"cell": {"a": 7.236, "b": 4.925, "c": 5.256, "beta": 101}, "sites": [["Te", "4e", 0, 0.1785, 0.25], ["O", "8f", 0.1559, 0.0791, 0.6155]], "relaxed_in": "r²SCAN+rVV10", "before_relaxation": {"source": "a calculated one from the Alexandria database", "space_group": "C2/c", "cell": {"a": 7.115, "b": 5.599, "c": 5.362, "beta": 101.14}, "sites": [["Te", "4e", 0, 0.1539, 0.25], ["O", "8f", 0.1626, 0.0723, 0.6149]]}}, "notes_on_the_results": {"notes": ["DFT reaches this structure both by itself and after a learned potential has taken the relaxation's first steps. No distortion of lower symmetry was looked for, except any that an order of spins or orbitals brings, so the crystal may be unstable against one.", "Through its 4 O, Te shares edges with 2 Te.", "The strongest bonds, judged by their lengths, form chains, and the shortest contact between those is O–O at 2.61 Å.", "The crystal lies 11 meV per atom above another structure of this formula, a measured one (COD 1530871) in space group P4_32_12, whose strongest bonds, judged by their lengths, form a three-dimensional network. That structure has a formation energy of −1.121 eV per atom and 14.6 Å³ per atom, and is listed with 12 atoms in its primitive cell. On its own mesh of k-points, that structure's gap is 3.5 eV in r²SCAN+rVV10.", "No moments survive from a start with parallel spins.", "The band gap is indirect, from Γ to a point near k = (0.61, 0.02, 0.1). The least direct gap lies at a point near k = (0.41, 0.2, 0.07). Here k is in the reciprocal axes of the conventional cell."]}, "run_times": {"relaxation_and_ground_state": ["The learned potential PET-MAD, first guess at the structure, which DFT may not use (6 atoms): 11 s on 4 vCPUs (Intel Xeon).", "Our DFT code, r²SCAN+rVV10 single point, 3 runs (6 atoms): from 5 s (75 k-points) to 6 s (96 k-points, spin-polarised) on 4 vCPUs (AMD EPYC), summing to 17 s.", "Our DFT code, r²SCAN+rVV10 relaxation, 3 runs (6 atoms): from 7 s (75 k-points, 6 steps) to 11 s (100 k-points, 9 steps) on 4 vCPUs (AMD EPYC), summing to 28 s.", "Our DFT code, r²SCAN+rVV10 relaxation (6 atoms, 400 k-points, 2 steps): 7 s on 16 vCPUs (AMD EPYC).", "Our DFT code, r²SCAN+rVV10 single point with band energies, 3 runs (6 atoms, 128 k-points): from 5 s (bands at 58 k-points) to 10 s (bands at 180 k-points) on 4 vCPUs (AMD EPYC), summing to 20 s.", "Our DFT code, r²SCAN+rVV10+SOC single point with band energies (6 atoms, 75 k-points, bands at 14 k-points): 8 s on 4 vCPUs (AMD EPYC).", "Together these used 7.5 vCPU-minutes."]}}